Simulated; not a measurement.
{"series": "exchange with a surface group, as the crystal changes (reaction: BH₃(g) + H* → BH₂* + H₂(g); face: (111); cover of the other sites: H)", "what_changes": "the crystal", "about": "These values are gathered from the members' own records, and the series may have further members that aren't given here. A pair of members is compared in the methods that have both. The methods disagree on it if two put it in opposite orders, each by more than any stated margin, and it's otherwise too close to tell if one is within that margin. Signs are counted likewise. A percentage is null where the mean size is within the margin. Agreement between methods doesn't show that they're right.", "quantities": [{"quantity": "the reaction energy, in eV", "methods_and_checks": [{"for": ["Ge, at a surface Ge atom"], "about": "Plane-wave PAW DFT on slabs in the DFT code, with no zero-point terms. A learned potential proposed the structures, r²SCAN+rVV10 converged them, and any other method is a single point on those. This sort of step hasn't been checked against measurements. Where 17 of our saddles' energies from the gas were set against experiments, mostly for small molecules on silicon and metals, r²SCAN+rVV10 was off by 0.38 eV on average (70% of their mean size), and too low in 16. On the same structures the error was 0.30 eV (55%) in rev-vdW-DF2, 0.28 eV (51%) in RPBE. RPBE has no dispersion term, so can put a state that dispersion binds, as it does a large adsorbed molecule, far too high. The methods' agreement is therefore also counted without it."}, {"for": ["Si, at a surface Si atom"], "about": "Plane-wave PAW DFT on slabs in the DFT code, with no zero-point terms. A learned potential proposed the structures, r²SCAN+rVV10 converged them, and any other method is a single point on those. This sort of step hasn't been checked against measurements. Where 17 of our saddles' energies from the gas were set against experiments, mostly for small molecules on silicon and metals, r²SCAN+rVV10 was off by 0.38 eV on average (70% of their mean size), and too low in 16. On the same structures the error was 0.30 eV (55%) in rev-vdW-DF2, 0.28 eV (51%) in RPBE. RPBE has no dispersion term, so can put a state that dispersion binds, as it does a large adsorbed molecule, far too high. The methods' agreement is therefore also counted without it. A value “on a cluster” is a hybrid's on the slab, corrected to the named method on a cluster that is cut from it, and so isn't independent of that hybrid's."}], "members": [{"member": "Ge, at a surface Ge atom", "r²SCAN+rVV10": -0.06, "HSE06-D3(BJ)": -0.05, "rev-vdW-DF2": -0.11, "RPBE": 0.07}, {"member": "Si, at a surface Si atom", "note": "Its own record lists a doubt.", "r²SCAN+rVV10": 0.01, "CCSD(T) on a cluster": 0.1, "HSE06-D3(BJ)": 0.01, "rev-vdW-DF2": -0.04, "RPBE": 0.15, "ωB97M-V": 0.13}], "agreement": {"margin": 0.03, "all methods but RPBE and CCSD(T) on a cluster": {"on_each_member's_sign": {"agree": 1, "disagree": 1}, "on_each_pair's_order": {"agree": 1, "disagree": 0}}, "all methods": {"on_each_member's_sign": {"agree": 0, "disagree": 2}, "on_each_pair's_order": {"agree": 1, "disagree": 0}}, "HSE06-D3(BJ) against r²SCAN+rVV10": {"on_each_member's_sign": {"agree": 1, "disagree": 0, "too_close_to_tell": 1}, "on_each_pair's_order": {"agree": 1, "disagree": 0}, "mean_difference": 0.005, "mean_absolute_difference_as_percent_of_the_mean_size": 14.3, "mean_absolute_difference_in_changes_between_members_as_percent_of_their_mean_size": 14.3}, "rev-vdW-DF2 against r²SCAN+rVV10": {"on_each_member's_sign": {"agree": 1, "disagree": 0, "too_close_to_tell": 1}, "on_each_pair's_order": {"agree": 1, "disagree": 0}, "mean_difference": -0.05, "mean_absolute_difference_as_percent_of_the_mean_size": 142.9, "mean_absolute_difference_in_changes_between_members_as_percent_of_their_mean_size": 0.0}, "RPBE against r²SCAN+rVV10": {"on_each_member's_sign": {"agree": 0, "disagree": 1, "too_close_to_tell": 1}, "on_each_pair's_order": {"agree": 1, "disagree": 0}, "mean_difference": 0.135, "mean_absolute_difference_as_percent_of_the_mean_size": 385.7, "mean_absolute_difference_in_changes_between_members_as_percent_of_their_mean_size": 14.3}}}]}